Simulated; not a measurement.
{"formula": "Cs7TaAs4", "space_group": "Pmn2_1", "property": "relaxed structure and formation energy", "method": {"name": "r²SCAN+rVV10", "program": "dft"}, "notes": ["A learned potential took the relaxation's first steps, and DFT finished it. No distortion of lower symmetry was looked for, except any that an order of spins or orbitals brings, so the crystal may be unstable against one.", "The values with spin–orbit coupling rest on a further run, with no atom moved. All the others leave it out.", "The hull is built from a list of measured and predicted phases of these elements, in the same method. Most of those were relaxed by a learned potential and then loosely by DFT, which in a few left the potential's cell as it was.", "In our tests the cohesive energies of 22 transition metals missed by 0.4 eV per atom on average, and a compound carries its elements' errors in proportion.", "A label such as Cs1 counts that element's sites, in the structure's order.", "The formation energy is relative to bcc Cs, bcc Ta and grey As.", "Our list of phases has no other structure of this formula, so none was compared.", "The gap in r²SCAN+rVV10 is typically 20 to 30% too narrow, by our tests."], "structure": {"cell": {"a": 10.895, "b": 9.943, "c": 8.795}, "sites": [["Cs", "2a", 0, 0.0334, 0], ["Cs", "2a", 0, 0.3471, 0.2064], ["Cs", "2a", 0, 0.9114, 0.4662], ["Cs", "4b", 0.204, 0.5368, 0.4841], ["Cs", "4b", 0.2098, 0.1717, 0.6683], ["Ta", "2a", 0, 0.6783, 0.8675], ["As", "2a", 0, 0.4354, 0.7958], ["As", "2a", 0, 0.6869, 0.1495], ["As", "4b", 0.19, 0.8007, 0.778]], "relaxed_in": "r²SCAN+rVV10", "before_relaxation": {"source": "a calculated one from the Open Quantum Materials Database", "space_group": "Pmn2_1", "cell": {"a": 11.213, "b": 10.082, "c": 9.043}, "sites": [["Cs", "2a", 0, 0.0272, 0], ["Cs", "2a", 0, 0.3424, 0.2161], ["Cs", "2a", 0, 0.8909, 0.4869], ["Cs", "4b", 0.2093, 0.5343, 0.5025], ["Cs", "4b", 0.2141, 0.1712, 0.6719], ["Ta", "2a", 0, 0.6722, 0.8821], ["As", "2a", 0, 0.4304, 0.8086], ["As", "2a", 0, 0.6837, 0.1604], ["As", "4b", 0.186, 0.794, 0.7931]]}}, "values": {"formation_energy_eV_per_atom": -0.636, "energy_above_hull_meV_per_atom": 0, "cohesive_energy_eV_per_atom": 2.81, "band_gap_eV": 1.15, "gap_is_direct": false, "least_direct_gap_eV": 1.24, "density_g_per_cm3": 4.92, "volume_Å3_per_atom": 39.7, "magnetic_order": "none", "formation_energy_with_spin_orbit_eV_per_atom": -0.637, "band_gap_with_spin_orbit_eV": 1.14, "least_direct_gap_with_spin_orbit_eV": 1.22, "dimensions_of_bonding": 3, "is_polar": true, "nearest_neighbours_Å": {"Ta–As": 2.48, "Cs–As": 3.42, "Cs–Cs": 3.61}, "neighbours": {"Cs1": "6 Cs at 3.61 to 4.28 Å, 6 As (3 at 3.67 to 3.69 and 3 at 4.38 to 4.48 Å) and 1 Ta at 3.72 Å", "Cs2": "4 As (1 at 3.42, 1 at 3.72 and 2 at 3.74 Å) and 1 Cs at 3.61 Å [CsAs₄, with angles of 68, 105, 114 and 129°]", "Cs3": "3 As (1 at 3.57 and 2 at 3.61 Å), 7 Cs at 3.88 to 4.34 Å and 1 Ta at 4.22 Å", "Cs4": "6 As at 3.64 to 4.18 Å, 4 Cs at 3.80 to 4.12 Å and 1 Ta at 4.00 Å", "Cs5": "4 As at 3.46 to 3.82 Å and 6 Cs at 3.88 to 4.19 Å", "Ta": "4 As (1 at 2.48, 1 at 2.50 and 2 at 2.53 Å) and 1 Cs at 3.72 Å [TaAs₄ tetrahedron, angles 107 to 113°]", "As1 and As3": "1 Ta at 2.50 to 2.53 Å and 8 Cs (7 at 3.61 to 3.99 and 1 at 4.38 to 4.48 Å)", "As2": "1 Ta at 2.48 Å and 9 Cs at 3.42 to 4.18 Å"}, "lowest_mixture_of_other_formulas": [{"formula": "Cs6TaAs4", "space_group": "P6_3mc", "share_of_atoms": 0.733, "formation_energy_eV_per_atom": -0.629, "structure_is_from": "Alexandria"}, {"formula": "Cs3As", "space_group": "P6_3cm", "share_of_atoms": 0.244, "formation_energy_eV_per_atom": -0.464, "structure_is_from": "the Materials Project"}, {"formula": "Ta3As", "space_group": "P4_2/n", "share_of_atoms": 0.022, "formation_energy_eV_per_atom": -0.42, "structure_is_from": "the Materials Project"}], "energy_above_that_mixture_meV_per_atom": -51}, "notes_on_the_results": {"notes": ["No moments survive from a start with parallel spins.", "The band gap is indirect, from the zone-boundary point k = (0, 0.5, 0) to Γ. The least direct gap lies at a point near k = (0, 0.17, 0). Here k is in the reciprocal axes of the conventional cell."], "on_the_method": {"known_error": "On compounds with a large volume per atom in our tests, it missed measured formation enthalpies by 0.06 eV per atom and volumes by 1.7% on average. Its competing phases and elements may have used any of our builds. Put on one zero, their energies agreed within 0.13 meV per atom in nine of ten, but about one magnetic run in fifty ended in another state."}}, "run_times": {"relaxation_and_ground_state": ["The learned potential PET-MAD, first guess at the structure, which DFT may not use (24 atoms): 10 s on 4 vCPUs (AMD EPYC).", "r²SCAN+rVV10 single point (24 atoms, 12 k-points, spin-polarised): 24 s on 16 vCPUs (Intel Xeon).", "r²SCAN+rVV10 single point (24 atoms, 8 k-points): 18 s on 4 vCPUs (Intel Xeon).", "r²SCAN+rVV10 relaxation, 2 runs (24 atoms): 34 s (12 k-points, 7 steps) and 46 s (54 k-points, 2 steps) on 16 vCPUs (Intel Xeon).", "r²SCAN+rVV10 single point with band energies, 2 runs (24 atoms, 3×3×3 k-mesh): 69 s (bands at 25 k-points) and 92 s (bands at 48 k-points) on 16 vCPUs (Intel Xeon).", "r²SCAN+rVV10+SOC single point with band energies (24 atoms, 8 k-points, bands at 14 k-points): 1.7 min on 16 vCPUs (Intel Xeon).", "Together these used 99 vCPU-minutes."]}}